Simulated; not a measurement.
{"formula": "K3SbS4", "space_group": "Cmc2_1", "property": "the electronic and static permittivities, Born charges and optical vibrations at Γ", "method": {"name": "the dielectric response, starting from the crystal as relaxed in PBE", "program": "our DFT code", "run_in": "PBE", "as_run": ["Our DFT code calculated the response to a field and the vibrations at Γ by perturbation theory in PBE, for the relaxed crystal."], "by_quantity": ["birefringence: PBE, of the electrons alone, at long wavelengths; in size", "refractive index: PBE, of the electrons alone, at long wavelengths"], "in_general": "Perturbation theory gives the electronic permittivity and, except in most magnets, the Born charges. Where it can't take the ground state's functional, another stands in. Harmonic vibrations give the ions' part. Against measurements, r²SCAN's electronic permittivity was typically 5% off (HSE06's 2%), at worst 31% high or 66% low, and the top frequency 3%. Across 120 crystals, r²SCAN's static permittivity was typically 4% off below 20, and 21% above. Our DFT code gives the electrons' response and force constants. A repeat uses VASP. Our own scripts take slopes where runs give only forces or Berry phases, impose symmetry and sum rules, find the modes, and apply Gonze and Lee's formulas."}, "notes": ["Our DFT code calculated the response to a field and the vibrations at Γ by perturbation theory in PBE, for the relaxed crystal."], "caution": "Some of these results are doubtful; see the notes after them.", "structure": {"cell": {"a": 10.898, "b": 11.551, "c": 7.823}, "sites": [["K", "4a", 0, 0.1953, 0], ["K", "8b", 0.2193, 0.4632, 0.0059], ["Sb", "4a", 0, 0.2577, 0.5013], ["S", "4a", 0, 0.0744, 0.3636], ["S", "4a", 0, 0.4072, 0.2927], ["S", "8b", 0.1774, 0.2744, 0.6743]], "relaxed_in": "PBE", "starting_structure": "a measured one from the Crystallography Open Database"}, "values": {"electronic_permittivity": 3.75, "static_permittivity": 8.6, "refractive_index": 1.936, "birefringence": 0.02, "lowest_optical_vibration_at_Γ_in_cm⁻¹": -3, "highest_vibration_at_Γ_without_the_longitudinal_shift_in_cm⁻¹": 362, "highest_vibration_at_Γ_with_the_longitudinal_shift_in_cm⁻¹": 371}, "notes_on_the_results": {"notes": ["Electronic permittivity ε∞, with the ions held: 3.78 along a, 3.70 along b and 3.75 along c, with a mean of 3.75. Well below the gap and above the vibrations, the mean gives a refractive index of 1.936, and the birefringence is 0.020.", "Born charges in e, as means over directions: K1 +1.22 (principal values +1.10, +1.12 and +1.45), K2 +1.21 (principal values +1.05, +1.11 and +1.47), Sb +2.76, S1 −1.66 (principal values −2.27, −1.41 and −1.29), S2 −1.62 (principal values −2.24, −1.32 and −1.31), S3 −1.56 (principal values −2.09, −1.34 and −1.25). For a shift and a field along c they are +1.44, +1.11, +2.77, −1.40, −1.90 and −1.57.", "Static permittivity, with the ions free and the cell held: 10.3 along a, 7.63 along b and 7.95 along c, with a mean of 8.63. Of the 4.88 that the ions add to the mean, 1.31 comes from the vibration at 47 cm⁻¹ (kinetic energy 82% K and 10% Sb), 0.51 from that at 73 cm⁻¹ (78% K and 15% Sb) and 0.42 from that at 175 cm⁻¹ (77% S and 15% Sb). No mean frequency of the polar vibrations is given, since the lowest vibration came out imaginary.", "Optical vibrations at Γ, without the longitudinal shift, run from 3i to 362 cm⁻¹, and number 45. The lowest one's kinetic energy is 74% K and 20% S, and the highest one's 72% S and 27% Sb. With the field that a long polar wave brings, the highest frequency in any direction is 371 cm⁻¹.", "The lowest frequency is too near zero to tell whether the crystal would distort, since for such a vibration a real one under 20 cm⁻¹ can't be told from an imaginary one.", "By site, the lowest vibration's kinetic energy is 53% K1, 20% S3 and 20% K2."], "on_the_method": {"caveats": ["No mean frequency of the polar vibrations is given, since the lowest vibration came out imaginary.", "The lowest frequency is too near zero to tell whether the crystal would distort, since for such a vibration a real one under 20 cm⁻¹ can't be told from an imaginary one."]}}, "run_times": {"this_calculation": ["Our DFT code, PBE DFPT Γ-point phonons, permittivity and Born charges with their ground state (16 atoms, 32 k-points, 144-point k-mesh for the field's response in a reduced basis): 4.3 min on 16 vCPUs (Intel Xeon)."]}}